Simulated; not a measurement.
{"formula": "Pb2CdPuO6", "space_group": "C2/m", "property": "magnetic ground state among collinear orders", "method": {"name": "r²SCAN", "program": "dft", "known_error": "On compounds of Ce, Yb and the actinides in our tests, it told rightly whether a magnet has a net moment or is an antiferromagnet in 29 of 41, and gave moments to 30 of 43 that have no magnetic order."}, "notes": ["The moments are spins alone, and a site's is that within a sphere whose radius is about 0.4 of its atom's shortest bond.", "A label such as O1 counts that element's sites, in the structure's order.", "The values with spin–orbit coupling rest on a further run, with no atom moved and the spins started along c. All the others leave it out. A small change in an actinide's spin doesn't show that the coupling matters little.", "A partly filled 5f shell has several states in r²SCAN, and a calculation can end in one that is up to 0.1 eV per atom above the lowest, with another gap and another ranking of the magnetic orders.", "The moments on plutonium are the spins alone, without the orbital moment, which opposes the spin and is usually as large or larger. The real moments on plutonium, and their order, may be quite different, or they may vanish.", "r²SCAN puts the filled 5f levels of plutonium too high and the empty ones too low, so the real gap may be much wider than r²SCAN's, as it was by 1.5 to 2 eV in our tests of three dioxides."], "caution": "Some of these results are doubtful; see the notes after them.", "structure": {"cell": {"a": 10.501, "b": 5.912, "c": 6.24, "beta": 126.8}, "sites": [["Pb", "4i", 0.2525, 0, 0.697], ["Cd", "2a", 0, 0, 0], ["Pu", "2d", 0, 0.5, 0.5], ["O", "4i", 0.2861, 0, 0.2005], ["O", "8j", 0.0705, 0.2498, 0.3293]], "relaxed_in": "r²SCAN", "starting_structure": "a calculated one from the Alexandria database"}, "values": {"magnetic_order": "antiferromagnetic", "kind_of_order_is_decided_in_this_method": true, "net_moment_μB_per_formula_unit": 0.0, "site_moments_μB": {"Pu": [1.85, -1.85], "O1": [0.11, -0.11]}, "with_spin_orbit": {"sizes_of_spin_moments_μB": {"Pu": 1.69}}, "without_it_on_the_same_k_points": {"sizes_of_spin_moments_μB": {"Pu": 1.85}}, "list_of_orders": [{"order": "the ground state's order (spins opposed in all of the Pu–Pu pairs at 5.91 Å, half at 6.00 Å, half at 6.03 Å and none at 6.24 Å)", "energy_meV_per_magnetic_atom": -0.7}, {"order": "spins opposed in all of the Pu–Pu pairs at 5.91 Å, half at 6.00 Å, half at 6.03 Å and all at 6.24 Å", "energy_meV_per_magnetic_atom": -0.5}, {"order": "spins opposed in none of the Pu–Pu pairs at 5.91 Å, none at 6.00 Å, all at 6.03 Å and all at 6.24 Å", "energy_meV_per_magnetic_atom": -0.4}, {"order": "parallel spins", "energy_meV_per_magnetic_atom": 0}]}, "ground_state": {"method": "r²SCAN", "program": "dft", "energy_above_hull_meV_per_atom": 48}, "notes_on_the_results": {"notes": ["By their coarse meshes of k-points, the list's energies can be several meV off.", "The lowest orders that were compared lie within 1 meV per magnetic atom of each other, so in this method the crystal would order only below about 10 K, if at all, unless other pairs of spins couple more strongly.", "Spins are opposed in all of the Pu–Pu pairs at 5.91 Å and in half at 6.00 Å. The spins form alternating (110) layers, 4.8 Å apart.", "This is the lowest state found from seven collinear starts. The list's distances and energies, per Pu, are from rougher runs with fewer k-points, on the structure relaxed from parallel spins. With the full k-points, and relaxed only where that promised a gain, this state lies 0.7 meV per Pu below parallel spins. Relaxing this order promised next to no gain, so its structure is the one to which the parallel start relaxed. The list leaves out further states, from +0.1 up."]}}